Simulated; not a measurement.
{"formula": "KAl3Si3O10(OH)2", "space_group": "Cc", "property": "Bader charges", "method": {"name": "r²SCAN, with Bader's analysis of the density", "program": "our DFT code", "known_error": "In our tests on over 100 crystals, our DFT code's and VASP's mean charges of an element differed by 0.01 e in the median, and by about 0.3 e at most, in perchlorates, where our DFT code's match a calculation with all the electrons."}, "notes": ["Sites are numbered by element in the order of the structure's list, and are given only where an element's atoms differ by 0.05 e or more.", "A Bader charge is not an oxidation state: in a salt it's usually smaller, and in an alloy it also counts how the atoms share the space.", "Our own script averages the atoms' charges, and gives any maximum of the density on a bond between two like atoms of a non-metal or metalloid to those atoms.", "The remaining notes are on the crystal's structure and ground state.", "The gap in r²SCAN is typically 20 to 30% too narrow, by our tests."], "structure": {"cell": {"a": 5.175, "b": 8.994, "c": 20.257, "beta": 96.06}, "sites": [["K", "4a", 0.0009, 0.096, -0.0022], ["Al", "4a", 0.033, 0.4238, 0.1099], ["Al", "4a", 0.2483, 0.4164, 0.7411], ["Al", "4a", 0.2502, 0.0806, 0.7409], ["H", "4a", 0.1026, 0.1335, 0.1653], ["H", "4a", 0.3617, 0.3442, 0.291], ["Si", "4a", 0.0471, 0.2479, 0.608], ["Si", "4a", 0.4446, 0.2585, 0.8774], ["Si", "4a", 0.4582, 0.071, 0.3776], ["O", "4a", 0.0353, 0.4461, 0.1956], ["O", "4a", 0.0395, 0.0613, 0.1948], ["O", "4a", 0.113, 0.4069, 0.5766], ["O", "4a", 0.1229, 0.2489, 0.6898], ["O", "4a", 0.2193, 0.1231, 0.5757], ["O", "4a", 0.2278, 0.1725, 0.4024], ["O", "4a", 0.2293, 0.3563, 0.9114], ["O", "4a", 0.239, 0.281, 0.0913], ["O", "4a", 0.3835, 0.2519, 0.798], ["O", "4a", 0.4387, 0.0934, 0.9102], ["O", "4a", 0.4549, 0.0623, 0.2987], ["O", "4a", 0.4571, 0.4366, 0.2934]], "relaxed_in": "r²SCAN", "starting_structure": "a calculated one from the Materials Project"}, "values": {"mean_charges_e": {"K": 0.9, "Al": 2.59, "H": 0.59, "Si": 3.34, "O": -1.66}, "charges_of_unlike_sites_e": {"O1": -1.71, "O2": -1.48, "O3": -1.69, "O4": -1.71, "O5": -1.69, "O6": -1.69, "O7": -1.69, "O8": -1.69, "O9": -1.7, "O10": -1.69, "O11": -1.69, "O12": -1.45}, "mean_basin_volumes_Å3": {"K": 20.1, "Al": 3.3, "H": 2.4, "Si": 2.7, "O": 15.9}}, "ground_state": {"method": "r²SCAN", "program": "our DFT code", "energy_above_hull_meV_per_atom": 8, "magnetic_order": "none"}, "run_times": {"this_property": ["Our DFT code, r²SCAN single point with Bader charges (42 atoms, 98 k-points): 43 s on 16 vCPUs (Intel Xeon)."]}}